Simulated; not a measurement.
{"formula": "V2O5", "space_group": "P2_1/m", "property": "infrared spectrum", "method": {"name": "r²SCAN+rVV10, from the harmonic vibrations at Γ and the Born charges, with the response to a field in r²SCAN", "program": "dft", "known_error": "In our tests of r²SCAN on 200 measured infrared and Raman lines of 41 crystals, half of the frequencies were within 1.6% and nine in ten within 7%, soft ones worst, but no intensity was compared with a measurement."}, "notes": ["By symmetry, the optical modes are 14Ag + 7Bg, seen in Raman spectra alone; and 6Au + 12Bu, seen in infrared spectra alone.", "The lines are at their harmonic, transverse frequencies. Stability away from Γ wasn't calculated. Only some are described one by one, mostly the strongest. Intensities are areas, averaged over directions and for a mole of the formula as it's written. A relative one has the largest as 100, and is null where symmetry forbids the line. Brackets give the direction of the field that is absorbed. Only the main shares of the kinetic energy are given. A line with no motion named may still stretch bonds.", "The remaining notes are on the crystal's structure and ground state.", "The measured crystal that matches it was made under high pressure, and may be only metastable at normal pressure.", "A real form can lie above another if it is made at high pressure or temperature. DFT can also misrank two forms, as r²SCAN puts rutile above anatase, and hcp Co above bcc.", "The gap in r²SCAN+rVV10 is typically 20 to 30% too narrow, by our tests."], "caution": "The crystal's structure or ground state is in some doubt; see the notes after the results.", "structure": {"cell": {"a": 6.261, "b": 3.537, "c": 7.043, "beta": 90.46}, "sites": [["V", "2e", 0.1954, 0.25, 0.4002], ["V", "2e", 0.742, 0.25, 0.2181], ["O", "2e", 0.0369, 0.25, 0.1983], ["O", "2e", 0.261, 0.25, 0.6958], ["O", "2e", 0.4397, 0.25, 0.3242], ["O", "2e", 0.6765, 0.25, 0.0038], ["O", "2e", 0.8542, 0.25, 0.5325]], "relaxed_in": "r²SCAN+rVV10", "starting_structure": "a measured one from the Crystallography Open Database"}, "values": {"infrared_active_lines": 18, "strongest_line_cm-1": 464, "its_intensity_km_per_mol": 3687, "total_intensity_km_per_mol": 12562, "highest_polar_longitudinal_frequency_cm-1": 1123, "lines": [{"frequency_cm-1": 100, "symmetry": "Ag", "relative_intensity": null, "raman_active": true, "kinetic_energy": "V 78%, O 22%"}, {"frequency_cm-1": 196, "symmetry": "Bu (⊥ b)", "relative_intensity": 23, "raman_active": false, "kinetic_energy": "O 59%, V 41%"}, {"frequency_cm-1": 229, "symmetry": "Au (∥ b)", "relative_intensity": 22, "raman_active": false, "kinetic_energy": "O 74%, V 26%"}, {"frequency_cm-1": 270, "symmetry": "Au (∥ b)", "relative_intensity": 45, "raman_active": false, "kinetic_energy": "O 65%, V 35%"}, {"frequency_cm-1": 464, "symmetry": "Au (∥ b)", "relative_intensity": 100, "raman_active": false, "kinetic_energy": "O 94%", "motion": "stretches V–O"}, {"frequency_cm-1": 576, "symmetry": "Bu (⊥ b)", "relative_intensity": 14, "raman_active": false, "kinetic_energy": "O 81%, V 19%", "motion": "stretches V–O"}, {"frequency_cm-1": 737, "symmetry": "Bu (⊥ b)", "relative_intensity": 51, "raman_active": false, "kinetic_energy": "O 73%, V 27%", "motion": "stretches V–O"}, {"frequency_cm-1": 958, "symmetry": "Bu (⊥ b)", "relative_intensity": 28, "raman_active": false, "kinetic_energy": "O 82%, V 18%", "motion": "stretches V–O"}, {"frequency_cm-1": 1087, "symmetry": "Bu (⊥ b)", "relative_intensity": 12, "raman_active": false, "kinetic_energy": "O 76%, V 24%", "motion": "stretches V–O"}, {"frequency_cm-1": 1100, "symmetry": "Ag", "relative_intensity": null, "raman_active": true, "kinetic_energy": "O 74%, V 26%", "motion": "stretches V–O"}], "all_absorbing_lines_cm-1": [125, 196, 220, 229, 248, 270, 294, 312, 326, 351, 464, 493, 507, 576, 624, 737, 958, 1087], "their_relative_intensities": [2, 23, 9, 22, 0, 45, 11, 4, 1, 5, 100, 4, 6, 14, 3, 51, 28, 12]}, "ground_state": {"method": "r²SCAN+rVV10", "program": "dft", "energy_above_hull_meV_per_atom": 16, "magnetic_order": "none"}, "notes_on_the_results": {"notes": ["The Born charges, as means over directions and each element's atoms, are 5.72 for V and −2.29 for O.", "The remaining notes are on the crystal's structure and ground state.", "The crystal lies 16 meV per atom above another structure of this formula, one from our own calculations in space group P4/n."]}, "run_times": {"this_property": ["r²SCAN+rVV10 finite-difference Γ-point phonons with their ground state (14 atoms, 96 k-points): 6.6 min on 16 vCPUs (AMD EPYC).", "r²SCAN DFPT permittivity and Born charges with their ground state (14 atoms, 96 k-points, 128-point k-mesh for the field's response in a reduced basis): 3.1 min on 16 vCPUs (Intel Xeon).", "Together these used 2.6 vCPU-hours."]}}